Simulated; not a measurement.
{"material": "P6/mmm ZrB₂(10-11) on P-6m2 WC(10-10)", "family": "joints between two conductors", "design": {"substrate": "WC", "film": "ZrB2", "fit": 1}, "method": "One abrupt interface between two stoichiometric slabs in vacuum, at 0 K, with the film strained to the substrate. Indices are on the axes of each space group's standard setting. Each crystal was relaxed beforehand in r²SCAN+rVV10 in VASP. The learned potential PET-MAD ranked its faces and endings, and with D3 chose the arrangement, and but for magnetic metals and some other magnets set the film's thinning and inner displacements and each slab's far face, which DFT holds as they are. r²SCAN+rVV10 in our DFT code (PAW, 480 eV, dipole correction) relaxed up to 6 Å on each side of the interface, and the same atoms of each slab alone, for up to three pairs of endings. The values are those of the pair with the highest work of separation less the cost of its two cuts, which is the potential's less what the bare slabs gain in DFT.", "check_against_measurements": {"summary": "The works were compared with published values for 30 pairs. The 6 pairs of solid elements, whose values rest on estimated surface energies, were 0.27 J/m² off (root mean square), but the 24 of a metal on a carbide, nitride or boride, mostly measured as liquid drops and then raised by 28% (the median by which the solid metals' calculated surface energies exceed their liquids' measured surface tensions), were 1.3 J/m² too high on average, and their differences hardly beat predicting none (1.15 against 1.26 J/m²). The work functions of 41 faces, nearly all of elements, were 0.31 eV off, and 0.11 eV too low on average. Works between other compounds, and the distance, are unchecked. About a fifth of the library was added after this comparison: most of its magnets, ordered alloys and semimetals, every crystal of over 24 atoms, and those with Pr, Nd or a noble gas.", "properties": {"work of separation": {"bar": "missed, with an error in a change of 1.18 J/m², against a bar of 0.45 and 1.44 for predicting no change", "least_change_taken_as_resolved": "1.45 J/m²"}, "contact potential": {"bar": "missed, with an error in a change of 0.41 eV, against a bar of 0.30 and 0.82 for predicting no change", "least_change_taken_as_resolved": "0.45 eV"}}}, "warnings": ["Nothing tests how far the two crystals would react in time, or whether this interface could be grown. Other faces, endings or oxygen contents can give very different values."], "substrate": {"formula": "WC", "space_group": "P-6m2", "lattice_lengths_A": [2.905, 2.905, 2.833], "face": "(10-10)", "cells_in_the_ending": 1, "outer_planes_before_relaxing": "C, W at 0.8 Å, C at 2.5 Å", "on_the_relaxed_bare_face": "each element's outermost atom lies at a depth of 0.0 Å for C and 0.6 Å for W", "bare_work_function_eV": 5.46}, "film": {"formula": "ZrB2", "space_group": "P6/mmm", "lattice_lengths_A": [3.165, 3.165, 3.547], "face": "(10-11)", "cells_in_the_ending": 1, "outer_planes_before_relaxing": "B, Zr at 0.4 Å, B at 0.7 Å, B at 2.2 Å", "on_the_relaxed_bare_face": "each element's outermost atom lies at a depth of 0.0 Å for B and 0.2 Å for Zr", "note": "The lattice lengths are the unstrained crystal's, and the bare levels the strained film's.", "bare_work_function_eV": 4.18}, "fit": "3 cells of ZrB₂(10-11) on 5 of WC(10-10), with [01-1-1] along [1-21-6], in 41.1 Å² and 104 atoms; the film is strained by +0.3% and −3.6% in the plane and +0.4% along its normal", "values": {"work_of_separation_J_per_m2": 4.31, "shortest_distance_across_A": 1.61, "contact_potential_eV": -1.28}, "standard_errors": {}, "definitions": {"work_of_separation_J_per_m2": "The energy to part the interface into two relaxed slabs, with the film still strained.", "shortest_distance_across_A": "The shortest distance between an atom of the substrate and one of the film.", "contact_potential_eV": "The film's work function less the substrate's, on the bare faces that join."}, "search": ["the learned potential PET-MAD, with D3's dispersion, relaxed 32 placings, and has a work of separation of 4.23 J/m² for this one", "WC ends, before relaxing and in one cell of its face, in C, W at 0.8 Å, C at 2.5 Å", "ZrB₂ ends, before relaxing and in one cell of its face, in B, Zr at 0.4 Å, B at 0.7 Å, B at 2.2 Å"], "other_endings": [], "bonding": "shortest distance across 1.61 Å (B–C, the film's atom first); contacts within 1.17 times their covalent radii and 0.7 Å of both atoms' shortest: B–C 7.3 per nm² at 1.61–1.69 Å, Zr–C 7.3 per nm² at 2.20–2.33 Å, Zr–W 2.4 per nm² at 2.94 Å", "structure": {"cell_A": [[-5.666, 2.905, 0.0], [-2.833, -5.81, 0.0], [0.0, 0.0, 38.4]], "symbols": "W C W C W C W C W C W C W C W C W C W C W C W C W C W C W C W C W C W C W C W C W C W C W C W C W C B Zr B B Zr B B Zr B B Zr B B Zr B B Zr B B Zr B B Zr B B Zr B B Zr B B Zr B B Zr B B Zr B B Zr B B Zr B B Zr B B Zr B B Zr B", "substrate_atoms": 50, "positions_from_the_learned_potential_A": [[-5.67, -2.91, 7.28], [-4.25, -1.45, 8.0], [-5.67, -1.45, 9.71], [-4.25, -2.9, 10.56], [-5.67, -2.9, 12.24], [-4.25, -1.45, 13.08], [-5.67, -1.46, 14.76], [-4.25, -2.91, 15.6], [-5.65, -2.93, 17.3], [-4.22, -1.45, 17.89], [-5.67, -0.0, 7.28], [-4.25, 1.45, 8.0], [-5.67, 1.45, 9.71], [-4.25, -0.0, 10.56], [-5.67, 0.0, 12.24], [-4.25, 1.45, 13.08], [-5.67, 1.46, 14.76], [-4.24, -0.01, 15.57], [-5.67, -0.02, 17.27], [-4.27, 1.42, 17.87], [-2.84, -2.91, 7.28], [-1.42, -1.45, 8.0], [-2.83, -1.45, 9.71], [-1.42, -2.9, 10.56], [-2.83, -2.9, 12.24], [-1.42, -1.45, 13.08], [-2.83, -1.45, 14.75], [-7.08, -0.0, 15.59], [-2.81, -2.92, 17.26], [-1.46, -1.47, 18.14], [-2.84, -0.0, 7.28], [-4.25, -4.36, 8.0], [-2.83, 1.45, 9.71], [-1.42, -0.0, 10.56], [-2.83, 0.0, 12.24], [-4.25, -4.36, 13.08], [-5.66, -4.35, 14.76], [-1.41, 0.0, 15.62], [-2.85, -0.01, 17.27], [-4.23, -4.27, 18.22], [-0.0, -0.0, 7.28], [-7.09, -1.45, 8.0], [-2.83, -4.36, 9.71], [-7.09, -2.9, 10.56], [-2.83, -5.81, 12.24], [-7.08, -1.45, 13.08], [-2.83, -4.36, 14.77], [-7.09, -2.9, 15.62], [-5.67, 2.88, 17.35], [-7.01, -1.41, 18.16], [-1.17, -1.01, 31.12], [-3.44, -0.17, 30.88], [-3.9, -5.18, 30.63], [-2.81, -4.8, 29.08], [-1.37, -1.08, 28.7], [-3.71, -0.27, 28.38], [-2.66, 0.09, 26.91], [-3.1, -4.9, 26.55], [-1.68, -1.19, 26.2], [-0.62, -0.83, 24.74], [-2.96, -0.01, 24.39], [-3.41, -5.01, 24.02], [-3.31, -1.75, 22.59], [-0.94, -0.93, 22.21], [-3.28, -0.12, 21.86], [-2.24, 0.23, 20.45], [-3.55, -1.82, 20.0], [-1.27, -1.05, 19.71], [-4.94, -3.92, 31.12], [-7.22, -3.08, 30.88], [-4.84, -2.27, 30.63], [-3.76, -1.9, 29.08], [-5.15, -3.99, 28.7], [-7.48, -3.17, 28.38], [-6.44, -2.81, 26.91], [-4.05, -2.0, 26.55], [-5.46, -4.09, 26.2], [-4.39, -3.73, 24.74], [-6.74, -2.92, 24.38], [-4.36, -2.1, 24.02], [-4.25, 1.16, 22.57], [-4.71, -3.84, 22.21], [-7.04, -3.03, 21.82], [-5.93, -2.66, 20.38], [-4.55, 1.06, 20.0], [-4.98, -4.0, 19.68], [-5.89, -1.01, 31.12], [-2.5, -3.08, 30.88], [-5.79, 0.63, 30.63], [-4.7, 1.01, 29.08], [-6.09, -1.08, 28.7], [-2.76, -3.17, 28.38], [-1.72, -2.81, 26.91], [-4.99, 0.91, 26.55], [-6.4, -1.19, 26.2], [-5.34, -0.83, 24.74], [-2.02, -2.92, 24.39], [-5.3, 0.8, 24.01], [-2.36, -4.65, 22.57], [-5.65, -0.95, 22.2], [-2.32, -3.01, 21.89], [-6.92, 0.26, 20.53], [-2.66, -4.67, 20.06], [-6.14, -1.0, 19.58]], "relaxed_positions_A": [[-5.67, -2.91, 7.28], [-4.25, -1.45, 8.0], [-5.67, -1.45, 9.71], [-4.25, -2.9, 10.56], [-5.67, -2.9, 12.24], [-4.25, -1.45, 13.08], [-5.66, -1.45, 14.75], [-4.25, -2.91, 15.59], [-5.65, -2.91, 17.27], [-4.2, -1.45, 17.87], [-5.67, -0.0, 7.28], [-4.25, 1.45, 8.0], [-5.67, 1.45, 9.71], [-4.25, -0.0, 10.56], [-5.67, 0.0, 12.24], [-4.25, 1.45, 13.08], [-5.66, 1.46, 14.75], [-4.24, 0.0, 15.56], [-5.66, -0.02, 17.25], [-4.25, 1.44, 17.87], [-2.84, -2.91, 7.28], [-1.42, -1.45, 8.0], [-2.83, -1.45, 9.71], [-1.42, -2.9, 10.56], [-2.83, -2.9, 12.24], [-1.42, -1.45, 13.08], [-2.83, -1.45, 14.75], [-7.07, 0.0, 15.59], [-2.82, -2.89, 17.25], [-1.44, -1.44, 18.1], [-2.84, -0.0, 7.28], [-4.25, -4.36, 8.0], [-2.83, 1.45, 9.71], [-1.42, -0.0, 10.56], [-2.83, 0.0, 12.24], [-4.25, -4.36, 13.08], [-5.66, -4.35, 14.76], [-1.41, 0.01, 15.61], [-2.84, 0.01, 17.24], [-4.25, -4.28, 18.19], [-0.0, -0.0, 7.28], [-7.09, -1.45, 8.0], [-2.83, -4.36, 9.71], [-7.09, -2.9, 10.56], [-2.83, -5.81, 12.24], [-7.08, -1.45, 13.08], [-2.83, -4.36, 14.76], [-7.08, -2.89, 15.61], [-5.65, 2.89, 17.31], [-7.02, -1.42, 18.15], [-1.26, -1.05, 31.13], [-3.54, -0.21, 30.89], [-3.99, -5.22, 30.64], [-2.91, -4.84, 29.09], [-1.46, -1.12, 28.7], [-3.8, -0.31, 28.39], [-2.75, 0.05, 26.91], [-3.2, -4.94, 26.56], [-1.77, -1.23, 26.2], [-0.71, -0.87, 24.74], [-3.04, -0.05, 24.39], [-3.49, -5.05, 24.02], [-3.39, -1.77, 22.58], [-1.0, -0.97, 22.18], [-3.34, -0.15, 21.85], [-2.3, 0.2, 20.41], [-3.66, -1.85, 20.02], [-1.34, -1.09, 19.66], [-5.04, -3.96, 31.13], [-7.31, -3.12, 30.89], [-4.94, -2.31, 30.64], [-3.85, -1.94, 29.09], [-5.24, -4.03, 28.7], [-7.58, -3.21, 28.39], [-6.53, -2.85, 26.91], [-4.14, -2.04, 26.56], [-5.55, -4.13, 26.2], [-4.49, -3.77, 24.74], [-6.82, -2.95, 24.38], [-4.44, -2.14, 24.03], [-4.32, 1.13, 22.56], [-4.77, -3.87, 22.19], [-7.1, -3.06, 21.81], [-5.98, -2.69, 20.36], [-4.61, 1.05, 20.01], [-5.04, -4.05, 19.64], [-5.98, -1.05, 31.13], [-2.59, -3.12, 30.89], [-5.88, 0.59, 30.64], [-4.79, 0.97, 29.09], [-6.19, -1.12, 28.7], [-2.86, -3.21, 28.39], [-1.81, -2.85, 26.91], [-5.08, 0.87, 26.56], [-6.49, -1.23, 26.2], [-5.43, -0.87, 24.74], [-2.1, -2.95, 24.39], [-5.39, 0.77, 24.02], [-2.43, -4.68, 22.56], [-5.72, -0.98, 22.18], [-2.39, -3.04, 21.88], [-6.99, 0.23, 20.5], [-2.69, -4.69, 20.03], [-6.17, -1.04, 19.56]], "largest_force_eV_per_A": 0.058}, "run_times": ["structure search with the learned potential PET-MAD and D3 (104 atoms): 157 s on 16 vCPUs (AMD EPYC).", "r²SCAN+rVV10 relaxation of a slab in our DFT code, 3 runs (50 to 104 atoms): 62 to 196 s each on 16 vCPUs (AMD EPYC, Intel Xeon).", "r²SCAN+rVV10 single point of a slab in our DFT code, 3 runs (50 to 104 atoms): 58 to 216 s each on 16 vCPUs (AMD EPYC, Intel Xeon)."]}